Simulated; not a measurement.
{"material": "amorphous Al₀.₈Ca₀.₂O₁.₄ on monolayer WSe₂", "family": "amorphous insulators on monolayer channels", "design": {"channel": "WSe2", "host": "Al", "guest": "Ca", "share": 0.2, "nitrogen": 0}, "what": "band alignment of amorphous Al₀.₈Ca₀.₂O₁.₄ and monolayer WSe₂, as the mean of 13 stacks", "method": "A stack is periodic, with one perfect trigonal prismatic sheet of 12 formula units between the two faces of a film of the insulator. The film was melted and quenched alone by the learned potential PET-MAD, with every mass set to 25 u, and four hydrogens on each face, which extra anions balance (two H₂O in an oxide). Restraints kept it within 21 Å, the anions apart, and each hydrogen on an anion near its face. That potential, with D3's dispersion, laid the sheet on the film and set the stack's height. Then r²SCAN+rVV10 relaxed its atoms for up to about eight steps at Γ, and r²SCAN at one other k-point lined up the sheet and the film's middle by the potentials at their atoms. The insulator's edges are medians over 6 cells of the glass alone, which PET-MAD quenched and r²SCAN relaxed. They are from PBE0 with 1/ε∞ of exact exchange, in one snapshot of PET-MAD's zero-point and 300 K vibrations. The sheet is cut from the 2H crystal, as r²SCAN+rVV10 relaxes that. Its edges are the free sheet's in HSE06, each moved as spin–orbit coupling moves r²SCAN's. The code is our DFT code, but for the crystal, the spin–orbit shifts and the glass's ε∞, which are VASP's. VASP is version 6.6.1, in our patched build r9 for the channel, and our patched build r10 for the permittivity. Stacks and cells of the glass are tested by their structures, with limits of our own, and those that fail are left out of the means. A stack fails if its film flew apart in the melt, if its film is polarised, if it holds a molecule of N₂, or if it partly crystallised. A cell of the glass fails for either of the last two reasons, and also counts as partly crystallised if neighbouring cations' bond-order vectors q₆ overlap by over 0.5 on average. One with a bond between two anions is also run in r²SCAN on 2×2×2 k-points, and fails unless it has a gap of at least 0.5 eV there. Any that fail several tests are counted under only one. The method's own check against measurements was made without these tests. A film counts as polarised if its ions' formal charges, such as −2 for O, add up to a dipole of over 15 e Å, or if its potential varies by over 1 eV with depth. That potential is r²SCAN's at the atoms, less the bulk glass's, averaged over each of six layers 3 Å deep, and without the part that the two surfaces share in the median of this design's films. PET-MAD gives forces in two ways, as the gradient of its energy and by a quicker direct prediction, which needn't agree with it. The glass alone was quenched with the gradient. The stacks, and the glasses in the method's own check against measurements, were quenched with the direct forces. The optical permittivity is from r²SCAN in VASP.", "check_against_measurements": {"summary": "This method failed its check, against 20 barriers for holes by photoemission on MoS₂ and WS₂ of one or more layers. A change of insulator was 1.31 eV off (root mean square), where 0.5 was allowed and predicting no change gives 1.28. The values were 1.0 eV off, and the worst, one each of TiO₂ and ZnO, 2.5 eV. Three changes of channel on silica were 0.95 eV off, against 0.57. Six conduction edges by internal photoemission were from 0.4 eV too low to 1.4 eV too high. These figures are from before hydrogen was tethered to the anions in the melt. The channel's gap, which the barrier for electrons subtracts, is unchecked, as are the density, the permittivity and the bonds.", "properties": {}}, "caveats": ["A stack has a gap if r²SCAN gives it over 0.3 eV at its one k-point. The others are averaged in, and the mean is unsound if they are the majority.", "By our own rule, a cell is partly crystallised if its cations' strongest Bragg peak is over half a perfect crystal's. Glassy ones have 0.15 to 0.4 of it, and some lie between.", "The hybrid's gaps of these glasses can miss those of real films by about 2 eV either way. Silica's is 9.9 eV against a measured 8.9 (Afanas'ev and Stesmans, 2000).", "The quick quench leaves defects in some films, such as molecules of water, or silicon with under four anions."], "caution": "Some of these results are doubtful; see the notes after them.", "percent_of_stacks_with_a_gap": 100.0, "channel_gap_ev": 1.763, "values": {"electron_barrier_ev": 1.936, "hole_barrier_ev": 3.264, "insulator_gap_ev": 6.963, "density_g_cm3": 2.839, "optical_permittivity": 2.676}, "standard_errors_of_sampling": {"electron_barrier_ev": 0.098, "hole_barrier_ev": 0.127, "insulator_gap_ev": 0.078, "density_g_cm3": 0.044, "optical_permittivity": 0.029}, "standard_deviation_between_stacks_ev": 0.321, "with_the_glass_edges_from": {"r2scan": {"electron_barrier_ev": 1.075, "hole_barrier_ev": 1.319}, "hse06": {"electron_barrier_ev": 1.312, "hole_barrier_ev": 2.144}, "dielectric_dependent_pbe0_at_rest": {"electron_barrier_ev": 2.029, "hole_barrier_ev": 3.397}}, "tests_of_the_structures": {"stacks": {"calculated": 16, "passed": 13, "polarised": 3}, "cells_of_the_glass": {"calculated": 6, "passed": 6}}, "estimate_for_four_sheets": {"how": "No such stack was calculated. Four free sheets' edges are placed by the potentials at their outermost sheet's atoms, in the monolayer's line-up. They are from a 6×6 k-mesh, which can widen the gap by about 0.1 eV.", "electron_barrier_ev": 2.052, "hole_barrier_ev": 3.321, "channel_gap_ev": 1.59}, "definitions": "The barrier for holes is the channel's valence edge less the insulator's, and that for electrons is the insulator's conduction edge less the channel's. By our own rule, the glass's valence edge passes over one filled level for every 20 anions, which in oxides usually puts it 0.2 to 0.7 eV under the highest, and with nitrogen can put it further. Its conduction edge passes over up to as many empty levels that are spread over fewer than ten atoms.", "notes_on_the_results": {"caveats": ["The barriers rest on the dipoles of the film's faces, which the potential and the assumed amount of hydrogen set, and the standard errors leave that out. The potential feels no long-range field, and nothing keeps a film unpolarised. So a stack's barriers are for the film's middle, between faces whose own can differ by up to 1 eV in the stacks that count. An insulator that is grown on a sheet may meet it quite differently, and its screening of the sheet's gap isn't included."]}, "run_times": ["r²SCAN and HSE06 on the channel in our DFT code, 2 runs (3 to 12 atoms): 24 to 45 s each on 16 vCPUs (AMD EPYC, Intel Xeon).", "melt and quench of the film with PET-MAD, 16 runs (156 atoms): 1,001 to 3,223 s each on 4 vCPUs (AMD EPYC, Intel Xeon).", "relaxation of the sheet on the film with PET-MAD and D3, 16 runs (192 atoms): 408 to 915 s each on 4 vCPUs (AMD EPYC, Intel Xeon).", "r²SCAN+rVV10 relaxation of the stack in our DFT code, 16 runs (192 atoms): 63 to 142 s each on 16 vCPUs (AMD EPYC, Intel Xeon).", "melt, quench and vibrations of the glass with PET-MAD, on its energy's gradient, 6 runs (120 atoms): 3,834 to 4,713 s each on 4 vCPUs (AMD EPYC, Intel Xeon).", "r²SCAN relaxation of the glass in our DFT code, 6 runs (120 atoms): 92 to 249 s each on 16 vCPUs (AMD EPYC, Intel Xeon).", "levels of the glass in our DFT code, once with HSE06 and twice with dielectric-dependent PBE0, 6 runs (120 atoms): 157 to 395 s each on 16 vCPUs (AMD EPYC, Intel Xeon)."]}